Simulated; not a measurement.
{"formula": "AlP", "space_group": "F-43m", "property": "point defect", "of": {"defect": "N on P's site"}, "method": {"name": "r²SCAN supercell at one k-point, searched from several starting structures in PBEsol, corrected for its size, and set against HSE06's band edges, with the energies of the states that are stable or nearly so from a larger supercell of 128 atoms", "program": "VASP 6.6.1, with our DFT code for the band edges and the permittivity, and pydefect 0.10.1 for the correction", "known_error": "This sort of defect wasn't checked systematically, but donors' levels deeper than 0.1 eV were 0.4 eV from measured ones on average, and anion vacancies' 0.6 eV; formation energies were 0.5 eV off for Schottky and Frenkel pairs, nearly all in halides, and a like calculation of neutral oxygen vacancies was 0.8 eV off; those tests had no larger supercell."}, "notes": ["N₂ is taken as no richer than at 1000 K and 1 bar, and all else is at 0 K.", "An electron that might trap itself beside it wasn't sought. Only the nearest neighbours are listed, so longer bonds may be left out.", "The remaining notes are on the crystal's structure and ground state.", "The gap in r²SCAN is typically 20 to 30% too narrow, by our tests."], "caution": "Some of these results are doubtful; see the notes after them.", "structure": {"cell": {"a": 5.479}, "sites": [["Al", "4a", 0, 0, 0], ["P", "4c", 0.25, 0.25, 0.25]], "relaxed_in": "r²SCAN", "starting_structure": "a measured one from the Crystallography Open Database"}, "values": {"host_band_gap_eV": 2.29, "stable_charges": [0], "transition_levels": [], "formation_energy_with_fermi_level_at_valence_band_top_eV": {"0": 1.71, "-1": 4.67}, "formation_energy_with_fermi_level_in_mid_gap_eV": 1.71, "growth_for_these_energies": {"favours_the_defect": "most", "chemical_potentials_from_elements_at_0_K_eV": {"N": -1.77, "P": 0.0}, "in_equilibrium_with": ["solid AlN from the Materials Project"]}}, "ground_state": {"method": "r²SCAN", "program": "our DFT code", "energy_above_hull_meV_per_atom": 0, "magnetic_order": "none"}, "notes_on_the_results": {"notes": ["Charges from +2 to −2 were calculated, in a supercell of 54 atoms whose images lie 11.6 Å apart. There, at one mean-value k-point, away from Γ, VASP relaxed 14 defect structures with PBEsol, and then, with r²SCAN, the best at each charge that the defect held. A relaxation stops, often at its first step in the second functional, once it is predicted to gain under 4 meV more in the first or 8 meV in the second, and that gain is counted. One that runs out of steps may have up to 50 meV left. The size correction (after Kumagai and Oba) uses a static permittivity of 9.5.", "Aligned by the mean electrostatic potential, HSE06's valence-band top lies 0.32 eV below r²SCAN's, and its conduction-band bottom 0.04 eV above r²SCAN's, whose gap is 1.93 eV with the supercell's settings. Unless it is said below, a deep level stays put while those edges move, so its depth changes by that edge's shift.", "With r²SCAN, VASP also relaxed the states that are stable or nearly so in a larger supercell, of 128 atoms whose images lie 15.5 Å apart, and corrected them likewise. That changed their energies by −0.19 eV at 0. The results include those changes, while the structures and any other state's energy are the first cell's. Counting from the valence-band top, the first cell alone gave no level in the gap. A still larger cell might move the formation energy by up to as much again, either way.", "The defect is neutral at every Fermi level, with no level in the gap.", "At a charge of 0, it has 4 Al at 2.04 Å, where P had 4 Al at 2.37 Å.", "With the Fermi level at the valence-band top, the formation energy is 3.85 eV at a charge of +2 and 7.94 eV at −2. By these runs those charges are never stable, and in a larger cell the defect may not keep them."]}, "run_times": {"this_property": ["Our DFT code, r²SCAN single point (2 atoms, 6×6×6 k-mesh): 3 s on 4 vCPUs (Intel Xeon).", "Our DFT code, HSE06 single point with band energies (2 atoms, 6×6×6 k-mesh, bands at 2 k-points): 7 s on 16 vCPUs (Intel Xeon).", "Our DFT code, r²SCAN single point with band energies (2 atoms, 432 k-points, bands at 4 k-points): 3 s on 4 vCPUs (Intel Xeon).", "Our DFT code, r²SCAN DFPT Γ-point phonons, permittivity and Born charges with their ground state (2 atoms, 6×6×6 k-mesh, 6×6×6 k-mesh for the density and further k-points of its own for the field's response): 7 s on 4 vCPUs (Intel Xeon).", "pydefect, finite-size charge corrections, 15 runs: 2 to 3 s each on 4 vCPUs, summing to 31 s.", "Its runs, timed or not, include those on the perfect crystal, and any on an element, but not those behind its hull of competing phases."]}}